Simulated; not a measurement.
{"material": "amorphous BaTiO₃ on InP", "family": "amorphous insulators on silicon, germanium and other cubic channels", "design": {"channel": "InP", "host": "Ti", "guest": "Ba", "share": 0.5, "nitrogen": 0}, "what": "band alignment of amorphous BaTiO₃ and InP(001), as the mean of 10 stacks", "method": "A stack is periodic, with two abrupt interfaces on InP(001), and has no native oxide, interlayer, hydrogen or fixed charge. Both of the channel's faces end in In. The insulator has just enough extra anions to take the electrons of the faces' cut bonds. The insulator was melted and quenched between the faces by the learned potential PET-MAD, with every mass set to 25 u, under restraints that keep the channel whole, its back bonds free of anions, the anions apart and the film unpolarised. Then r²SCAN relaxed it for up to about eight steps at one k-point, with the channel's inner planes held, and lined up the two sides by the potentials at their atoms. The insulator's edges are medians over 6 cells of the glass alone, which PET-MAD quenched and r²SCAN relaxed. They are from PBE0 with 1/ε∞ of exact exchange, in one snapshot of PET-MAD's zero-point and 300 K vibrations. The channel's edges are HSE06's at r²SCAN's lattice, with the valence edge raised as spin–orbit coupling raises r²SCAN's. The code is our DFT code, but for the channel's lattice and spin–orbit shift and the glass's ε∞, which are VASP's. The optical permittivity is from r²SCAN in VASP.", "check_against_measurements": {"summary": "This method failed its check, against internal photoemission from one group on 12 channels and photoemission from seven groups on silicon. Between channels, a change in the insulator's conduction edge over the channel's valence edge was 0.68 eV off (root mean square), where 0.5 was allowed and predicting no change gives 0.70. A change of insulator was 0.69 eV off for electrons, against 0.64, and 0.87 for holes, against 0.92. Without silica, both were about twice as far off as predicting no change. Against internal photoemission, the conduction edges of insulators other than silica lay 0.5 eV too low on silicon, on average, and 0.5 eV too high on germanium. Barriers for holes were 0.7 eV too high on average, and Al₂O₃'s and HfO₂'s on silicon 0.9 to 2.3 eV too high. Nine of the alloy channels weren't compared, SiGe among them. The channel's gap, which the barrier for electrons subtracts, is unchecked, as are the density, the permittivity and the bonds.", "properties": {}}, "caveats": ["The potential feels no long-range field, and it sets where the ions near the interface end up, and so the interface's dipole. Melting eight pairs again in r²SCAN moved their mean barriers by up to 0.7 eV, and the standard errors leave that out.", "A stack has a gap if r²SCAN gives it over 0.3 eV at its one k-point. The others are averaged in, and the mean is unsound if they are the majority.", "By our own rule, a cell is partly crystallised if its cations' strongest Bragg peak is over half a perfect crystal's. Glassy ones have 0.15 to 0.4 of it, and some lie between.", "The hybrid's gaps of these glasses can miss those of real films by about 2 eV either way. Silica's is 9.9 eV against a measured 8.9 (Afanas'ev and Stesmans, 2000)."], "percent_of_stacks_with_a_gap": 100.0, "channel_gap_ev": 1.329, "values": {"electron_barrier_ev": 2.608, "hole_barrier_ev": 1.951, "insulator_gap_ev": 5.889, "density_g_cm3": 4.274, "optical_permittivity": 3.422}, "standard_errors_of_sampling": {"electron_barrier_ev": 0.137, "hole_barrier_ev": 0.221, "insulator_gap_ev": 0.212, "density_g_cm3": 0.039, "optical_permittivity": 0.039}, "standard_deviation_between_stacks_ev": 0.377, "with_the_glass_edges_from": {"r2scan": {"electron_barrier_ev": 1.674, "hole_barrier_ev": 0.827}, "hse06": {"electron_barrier_ev": 2.119, "hole_barrier_ev": 1.508}, "dielectric_dependent_pbe0_at_rest": {"electron_barrier_ev": 2.609, "hole_barrier_ev": 2.17}}, "partly_crystallised_but_counted_with_the_rest": {"stacks": "0 of 10", "cells_of_the_glass": "0 of 6"}, "definitions": "The barrier for holes is the channel's valence edge less the insulator's, and that for electrons is the insulator's conduction edge less the channel's. By our own rule, the glass's valence edge passes over one filled level for every 20 anions, which in oxides usually puts it 0.2 to 0.7 eV under the highest, and with nitrogen can put it further. Its conduction edge passes over up to as many empty levels that are spread over fewer than ten atoms.", "run_times": ["r²SCAN and HSE06 on the channel's crystal in our DFT code (8 atoms): 28 s on 16 vCPUs (AMD EPYC).", "melt, quench and vibrations of the glass with PET-MAD, 6 runs (100 atoms): 1,839 to 3,179 s each on 4 vCPUs (AMD EPYC).", "r²SCAN relaxation of the glass in our DFT code, 6 runs (100 atoms): 161 to 1,033 s each on 16 vCPUs (AMD EPYC, Intel Xeon).", "levels of the glass in our DFT code, once with HSE06 and twice with dielectric-dependent PBE0, 6 runs (100 atoms): 462 to 707 s each on 16 vCPUs (AMD EPYC, Intel Xeon).", "melt and quench of the insulator on the channel with PET-MAD, 10 runs (235 atoms): 760 to 1,197 s each on 16 vCPUs (AMD EPYC, Intel Xeon).", "r²SCAN relaxation of the stack in our DFT code, 10 runs (235 atoms): 251 to 952 s each on 16 vCPUs (AMD EPYC, Intel Xeon)."]}